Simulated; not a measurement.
{"formula": "Co2VSi", "space_group": "Fm-3m", "property": "thermal expansion", "method": {"name": "the quasi-harmonic approximation to first order (Grüneisen's relation), by finite displacements in r²SCAN", "program": "The DFT code for the forces and stresses, with our own scripts for the phonons and their sums", "known_error": "In our test of r²SCAN on 24 metals, mostly elements, the mean coefficient near 300 K was typically 10% from the measured one, and nine in ten were within 27%."}, "notes": ["The phonons are frozen waves at 6 special wavevectors, in supercells of up to 24 atoms, with the crystal pulled and pushed by up to 0.8%.", "The modes and the stiffness are kept as at 0 K, so above 300 K a real crystal's coefficient usually rises further than these do.", "The full quasi-harmonic approximation, which lets the crystal soften as it swells and here, as a simplification, takes each frequency as a straight line in the strain, is no surer than the first order.", "The listed modes are at the volume of 0 K, and their Grüneisen parameters are for pressure from all sides. A single mode's is less sure than a group's, above all at a low frequency.", "Left out are defects, melting and other changes of phase, and any anharmonicity beyond the modes' shift with strain.", "The spins are held in their order of 0 K at every temperature, so the change of volume as that order is lost, as in Invar, is left out too, as is their heat capacity.", "In our test the first-order coefficient in plain r²SCAN was 15% too low for Ti, and 11% for Cu.", "In our test of r²SCAN on magnetic metals, the mean coefficient was 1% too high for Fe, 18% too high for Co, 19% too low for Ni (against values from memory), and 2.4 times the measured one for Cr, which is near its Néel point.", "A mean coefficient is over the directions, and at one temperature unless a range is named. The bulk moduli are Reuss's bound. Those at 0 and 300 K are the static lattice's at those temperatures' volumes, so they have only the softening that comes from swelling. The modes are grouped by frequency, and their Grüneisen parameters are weighted by heat capacity. Those, the thermal pressures and any compliances are at the volume of 0 K with zero-point motion, and the mean coefficient is the thermal pressure over three times the modulus there.", "Wavevectors q are in the reciprocal axes of the conventional cell.", "The remaining notes are on the crystal's structure and ground state.", "r²SCAN can give a metal moments that are too large, or that the real one lacks, and can choose the wrong order."], "structure": {"cell": {"a": 5.63}, "sites": [["Co", "8c", 0.25, 0.25, 0.25], ["V", "4a", 0, 0, 0], ["Si", "4b", 0.5, 0.5, 0.5]], "relaxed_in": "r²SCAN", "starting_structure": "a calculated one from the Materials Project"}, "values": {"mean_linear_expansion_at_300_K_1e-6_per_K": 8.4, "mean_linear_expansion_by_temperature_1e-6_per_K": {"100 K": 3.8, "200 K": 7.3, "300 K": 8.4, "400 K": 8.9, "500 K": 9.2, "700 K": 9.4, "1000 K": 9.6, "1300 K": 9.7}, "mean_linear_expansion_from_300_to_1000_K_1e-6_per_K": 9.3, "fully_quasi_harmonic_expansion_at_300_K_1e-6_per_K": 8.8, "mean_gruneisen_parameter_at_300_K": 1.79, "mean_frequency_by_third_of_the_modes_cm-1": {"lowest": 166, "middle": 240, "highest": 331}, "gruneisen_parameter_by_third_of_the_modes": {"lowest": 1.7, "middle": 1.8, "highest": 2.0}, "part_of_mean_expansion_by_third_of_the_modes_1e-6_per_K": {"lowest": 2.8, "middle": 2.7, "highest": 2.9}, "thermal_pressure_at_300_K_MPa_per_K": 6.0, "zero_point_swelling_percent_of_volume": 0.52, "volume_at_300_K_Å3_per_atom": 11.26, "density_at_300_K_g_per_cm3": 7.26, "static_bulk_modulus_GPa": 241, "bulk_modulus_at_0_K_GPa": 236, "bulk_modulus_at_300_K_GPa": 232, "heat_capacity_at_constant_pressure_at_300_K_J_per_K_mol_atoms": 22.8, "specific_heat_at_300_K_J_per_g_K": 0.463, "electrons_part_of_heat_capacity_J_per_K_mol_atoms": 0.4, "calculated_wavevectors": [{"at": "q = (1/3, 0, 0)", "percent_of_zone": 7.4, "modes_as_cm-1_and_gruneisen_parameter": [[88, 1.5], [88, 1.5], [125, 1.9], [227, 1.65], [227, 1.65], [246, 1.78], [262, 2.17], [278, 1.99], [278, 1.99], [320, 2.21], [336, 2.1], [336, 2.1]]}, {"at": "q = (2/3, 1/3, 1/3)", "percent_of_zone": 29.6, "modes_as_cm-1_and_gruneisen_parameter": [[149, 1.5], [163, 1.4], [190, 2.41], [191, 1.51], [201, 1.7], [207, 1.31], [269, 1.89], [280, 1.89], [289, 1.92], [338, 2.15], [340, 2.05], [345, 2.01]]}, {"at": "q = (1/3, 1/3, 0)", "percent_of_zone": 14.8, "modes_as_cm-1_and_gruneisen_parameter": [[85, 1.3], [120, 1.5], [171, 2.26], [208, 1.46], [214, 1.47], [241, 1.82], [272, 2.04], [276, 1.91], [276, 2.16], [326, 2.11], [329, 2.17], [341, 2.08]]}, {"at": "X", "percent_of_zone": 3.7, "modes_as_cm-1_and_gruneisen_parameter": [[175, 0.96], [175, 0.96], [200, 3.42], [202, 1.79], [202, 1.79], [206, 1.74], [230, 1.54], [264, 1.58], [264, 1.58], [361, 2.09], [361, 2.09], [386, 1.7]]}, {"at": "q = (2/3, 1/3, 0)", "percent_of_zone": 29.6, "modes_as_cm-1_and_gruneisen_parameter": [[145, 1.4], [170, 1.6], [173, 2.14], [195, 1.33], [205, 1.95], [220, 1.77], [254, 1.81], [268, 1.74], [291, 1.93], [339, 2.13], [350, 2.03], [357, 2.02]]}, {"at": "q = (1, 1/3, 0)", "percent_of_zone": 14.8, "modes_as_cm-1_and_gruneisen_parameter": [[162, 3.0], [187, 1.18], [188, 1.46], [193, 1.84], [198, 1.54], [213, 1.69], [240, 1.62], [256, 1.63], [293, 1.98], [344, 2.16], [365, 1.99], [378, 1.79]]}]}, "ground_state": {"method": "r²SCAN", "program": "dft", "energy_above_hull_meV_per_atom": 0, "magnetic_order": "ferromagnetic"}, "notes_on_the_results": {"notes": ["As a check, a set that samples the zone more coarsely (2 special wavevectors, in supercells of up to 16 atoms) gives a mean coefficient of 8.5 × 10⁻⁶/K and a mean Grüneisen parameter of 1.80, both at 300 K. Both sets were chosen by the learned potential PET-OMat, which gives 6.0 × 10⁻⁶/K for the mean coefficient at 300 K, on a structure that the potential relaxed and DFT didn't.", "In the coarser set of wavevectors, the Grüneisen parameters of the groups of modes differ by up to 0.02, and their mean frequencies by up to 1%.", "No mode at these wavevectors has a negative Grüneisen parameter.", "In DFT the crystal has no imaginary mode at the wavevectors that were calculated for these numbers, near the volume that zero-point motion gives it. The electrons are smeared by 0.25 eV, which can hide an instability that comes from states near the Fermi level. The crystal is stable throughout the zone in the learned potential PET-OMat, on a structure that the potential relaxed and DFT didn't.", "A separate calculation of its harmonic spectrum, by frozen waves, found no imaginary mode at its own wavevectors."]}, "run_times": {"this_property": ["The learned potential PET-OMat, relaxation, and quasi-harmonic phonons in supercells (4-atom unit cell): 36 s on 4 vCPUs (AMD EPYC).", "r²SCAN single point, 6 runs (4 atoms, 15×15×15 k-mesh, spin-polarised): 20 to 22 s each on 4 vCPUs (Intel Xeon), summing to 2.1 min.", "r²SCAN single point, 44 runs (spin-polarised): from 24 s (8 atoms, 288 k-points) to 2.7 min (24 atoms, 96 k-points) on 16 vCPUs, summing to 61 min.", "Together these used 16 vCPU-hours."]}}